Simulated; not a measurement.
{"property": "binding of a point defect to a dislocation", "host": "AlSb", "host_structure": "zinc-blende", "dislocation": "90° Shockley partial", "burgers_vector": "1/6⟨112⟩, 2.52 Å long", "line": "⟨110⟩", "glide_plane": "{111}", "core": "Sb core", "form": "glide set, with the double-period reconstruction", "defect": "interstitial H", "series": ["Interstitials at the 90° Shockley partial (Sb core; double period) in AlSb, by defect", "Interstitial H at the dislocations of AlSb, by dislocation"], "definition": "The defect's energy in the perfect crystal less that at its best place found at the core, each over the same cell without it, so that a positive value means attraction. The defect is defined by the atoms added and removed, and may take any shape. The main value has the Fermi level 40% of the way up each method's own gap, which is about as near to the middle as the clean cores stay neutral in both r²SCAN and HSE06, and on each side the charge that HSE06 makes stable there, among those found. The cores' own bands keep their filling.", "cell": "A periodic cell of 576 atoms, 17.5 Å long along the line, has two straight dislocations of opposite sign, joined by a ribbon of intrinsic stacking fault. Each lies 21 Å from the nearest other, and the cell was strained to cancel its mean stress, except along the line. The two cores are chemically unlike, and can carry opposite charges, which shifts each one's electrostatic potential. One dislocation takes the defect.", "method": "Plane-wave PAW DFT in our DFT code, at 0 K, with no vibrations or spin–orbit coupling. Every run has a cutoff of 330 eV (the middle of its fade, and below the program's default for many elements), with our DFT code's larger frozen core for Sb, and Gaussian smearing of 0.01 eV. r²SCAN relaxed the structures, at its own lattice. The values in HSE06 and a dielectric-dependent r²SCAN hybrid (9.7% exact exchange, which is 1/ε∞ in r²SCAN) are single points on those. Each supercell's energy follows our DFT code's search for lower electronic states, magnetic ones included. The reference is a perfect supercell of 576 atoms with the same length along the line. Forces are under 0.02 eV/Å, at the k-point (¼, ¼, ¼). Charged cells have Kumagai and Oba's correction, with r²SCAN's static permittivity (a mean of 11.6), and the two cells are aligned by the potential at the atoms farthest from the cores. A charge counts only where our own test finds its carriers bound to the defect, and not spread through the cell or along a core. A carrier that only a hybrid's own relaxation would trap is missed.", "search": "At the core the learned potential PET-MAD made 96 relaxations, from unlike hollows and other places and from random leaps. At each charge of the main search another learned potential relaxed 76 starts. DFT relaxed 32 structures: the lowest of those, and at other charges its own lowest and some with a bond opened, and some for their likeness to the crystal's best. The perfect crystal was searched likewise, with 14 in DFT.", "known_errors": "This kind of calculation missed its small check against measurements. In Si, r²SCAN binds neutral O 44% and neutral B 90% more strongly than measured, and neutral Au 53% more weakly, though measurements average over sites. A weaker check of sites, mostly against images of nitride alloys, passed with 9 of 10: in eight cases in GaN, AlN and diamond (four from one experiment) r²SCAN puts the solute on the observed side of the core, as its size alone would, and in GaN it picks the dislocation that gathers more Al, but not the one that gathers more Mg. Binding energies in other hosts, and the charge levels, are unchecked. In 15 repeats, a cell with 1.8 times the atoms changed r²SCAN's binding by 0.025 eV (3%) on average, and by up to 0.08 eV (20%) for a charged dopant in GaAs. In 5, a longer line changed it by 0.016 eV (1%) on average. In 29 random cases, two searches from different seeds, one twice as wide and neither with exchanges of atoms, gave main values within 0.05 eV in 25. For a vacancy and an interstitial in SiC they differed by 0.6 and 0.7 eV (19 and 66%). In 6 cases the energy at some charge differed by over 0.1 eV, so the other charges and the levels are less sure. On 67 bindings in 14 semiconductors, r²SCAN in VASP differed by 0.024 eV (2%) on average, and at most by 0.18 eV (43%), for Cu in InP. That leaves out five in which VASP ended in another spin state, and those in which it gave no value. In 58 tests of r²SCAN, PBEsol and RPBE on small cells, these settings gave forces within 0.5% of those at 600 eV with the default cores.", "doubts": ["A charged defect's binding here includes the electrostatic potential of a charged line, which depends on the distance to the other core, and in a real crystal on its screening."], "charge": {"at_the_core": -1, "in_the_perfect_crystal": -1}, "binding_energy_eV": {"r²SCAN": 0.95, "HSE06": 0.96, "dielectric-dependent r²SCAN hybrid": 1.0}, "agreement": "All find attraction. They span 0.05 eV, or 5% of their mean size.", "by_charge": {"+3": {"r²SCAN at the core": "leaves holes in a band", "r²SCAN in the perfect crystal": "leaves holes in a band"}, "+1": {"r²SCAN at the core": "1 Sb + 1 Al at 1.82–1.87 Å, 0.0 μB", "r²SCAN in the perfect crystal": "1 Sb + 1 Al at 1.77–1.78 Å, 0.0 μB", "binding_eV": {"r²SCAN": -0.03, "HSE06": -0.04}}, "0": {"r²SCAN at the core": "1 Al at 1.66 Å, 1.0 μB, and metastable, as freeing carriers to a band gains 0.36 eV", "r²SCAN in the perfect crystal": "1 Al + 1 Sb at 1.64–2.03 Å, 1.0 μB"}, "−1": {"r²SCAN at the core": "1 Sb at 1.73 Å, 0.0 μB", "r²SCAN in the perfect crystal": "2 Al at 1.84 Å, 0.0 μB", "binding_eV": {"r²SCAN": 0.95, "HSE06": 0.96}}, "−2": {"r²SCAN at the core": "1 Sb at 1.74 Å, 1.0 μB, but not stable while the clean core is neutral, so the core itself may hold these carriers", "r²SCAN in the perfect crystal": "not calculated"}, "−3": {"r²SCAN at the core": "1 Sb at 1.75 Å, 0.0 μB, but not stable while the clean core is neutral, so the core itself may hold these carriers", "r²SCAN in the perfect crystal": "leaves electrons in a band"}}, "charge_levels": {"about": "Transitions between the charges that count, in eV above the perfect crystal's valence edge, so with no shallow, hydrogen-like ones. HSE06 has only the charges that r²SCAN makes stable, or nearly so, in or near its gap, at the core or in the crystal. The core's are given only within the window in which the clean core stays neutral, as judged by the clean array's bands and by opening a bond to trap two carriers. Here it's narrowed by a deeper trap, which separate runs found by relaxing a guest's charged form without the guest.", "r²SCAN": {"crystal's_gap": 1.52, "in_the_perfect_crystal": {"+1/−1": 0.48}, "window": [0.31, 0.63], "at_the_core": "none found", "binding_eV_with_the_Fermi_level_at_the_window's_ends": [0.61, 0.95]}, "HSE06": {"crystal's_gap": 1.79, "in_the_perfect_crystal": {"+1/−1": 0.69}, "window": [0.31, 0.85], "at_the_core": "none found", "binding_eV_with_the_Fermi_level_at_the_window's_ends": [0.21, 0.96]}}, "by_place": {"about": "r²SCAN's binding at each unlike place that it relaxed, with the charge +1 there and in the perfect crystal. It leaves out 3 where the defect didn't hold that charge or the other dislocation changed, which may be lower.", "columns": ["x from the core's middle (Å)", "y", "the clean site's volume (% over the crystal's)", "nearest atoms", "binding (eV)"], "rows": [[-2.4, 3.2, 2.2, "1 Sb + 1 Al at 1.82–1.87 Å", -0.03], [-5.3, -0.2, 1.6, "1 Al + 1 Sb at 1.84 Å", -0.04], [1.5, 3.1, 4.2, "1 Sb + 1 Al at 1.82–1.92 Å", -0.04], [-0.4, 3.2, 4.3, "1 Sb + 1 Al at 1.81–1.88 Å", -0.05], [-0.1, -2.0, 0.6, "1 Al + 1 Sb at 1.80–1.82 Å", -0.23]]}, "structures_in_r²SCAN": {"about": "Of the main states. Atoms are given in Å from the guest, with z along the line, and at the core y normal to {111}. The crystal's nearest neighbours are 2.68 Å apart. An interstitial's clean site is the six nearest atoms of the clean cell. A Löwdin charge depends on its basis, and suits only a comparison of the two places.", "clean_core": {"period_ang": 8.74, "in_8.74_ang_of_line": {"rings_of_3_4_5_or_7_atoms": {"5": 4, "7": 8}, "atoms_without_their_four_usual_neighbours": {"Sb bonded to 3 Al and 1 Sb": 4}}, "shortest_and_longest_bonds_ang": {"Al–Sb": [2.61, 2.79], "Sb–Sb": [2.9, 2.9]}, "least_and_greatest_bond_angle_deg": [95, 133]}, "at_the_core": {"ang_from_the_core's_middle": 2.1, "side": "the extra half-plane's (compressed)", "clean_site's_Voronoi_volume_percent_over_the_crystal's": 2.7, "electron's_potential_energy_at_the_clean_site_over_the_far_atoms'_eV": -0.5, "nearest_atoms": "1 Sb at 1.73 Å", "host_atoms_that_moved_over_0.3_bonds": 1, "Lowdin_charge_e": -0.1, "moment_added_to_the_cell_muB": 0.0, "charge_correction_eV": 0.05, "atoms": ["H 0.00 0.00 0.00", "Sb -1.60 0.01 0.67", "Sb 1.63 0.07 -2.09", "Al 2.63 1.17 0.26", "Sb 1.67 0.26 2.55", "Al -2.49 1.22 -1.52", "Al -1.73 -2.65 0.54", "Al -0.86 1.17 2.95", "Sb -1.01 0.06 -3.37", "Al 1.98 -2.57 -1.80", "Sb -0.46 -3.53 -1.63", "Al 1.94 -2.43 2.59", "Sb -0.47 -3.45 2.72", "Sb 2.26 3.83 0.38", "Sb -1.76 3.80 -1.69", "Sb 3.19 -3.35 0.42"]}, "in_the_perfect_crystal": {"nearest_atoms": "2 Al at 1.84 Å", "host_atoms_that_moved_over_0.3_bonds": 0, "Lowdin_charge_e": -0.22, "moment_added_to_the_cell_muB": 0.0, "charge_correction_eV": 0.06, "atoms": ["H 0.00 0.00 0.00", "Al -0.11 1.82 0.20", "Al 0.83 -0.83 -1.42", "Sb 1.21 1.70 -2.08", "Al -2.76 -1.15 0.30", "Al 1.13 -1.15 2.56", "Sb -1.51 -2.03 -1.88", "Sb 2.39 -2.03 0.38", "Sb -2.76 1.51 0.29", "Sb 1.14 1.51 2.53", "Sb -1.42 -2.01 2.47"]}}, "run_times": ["r²SCAN relaxation of the host alone in the dipole's cell, with a search for lower electronic states, in our DFT code (576 atoms): 659 s on 32 vCPUs (AMD EPYC).", "a search of a defect's sites and shapes, with the learned potential PET-MAD, 2 runs (576 atoms): 290 to 589 s each on 16 vCPUs (AMD EPYC).", "r²SCAN relaxation of the defect in the dipole's cell, with a search for lower electronic states, in our DFT code, 32 runs (577 atoms): 40 to 270 s each on one H100.", "relaxations with a learned potential, and not DFT, 11 runs (577 atoms): 14 to 31 s each on one shared H100.", "r²SCAN relaxation of the host after the guest has left, in the dipole's cell, with a search for lower electronic states, in our DFT code, 5 runs (576 atoms): 45 to 92 s each on one H100.", "HSE06 single point of the defect in the dipole's cell, with a search for lower electronic states, in our DFT code, 5 runs (577 atoms): 64 to 72 s each on one H100.", "HSE06 single point of the host alone in the dipole's cell, with a search for lower electronic states, in our DFT code (576 atoms): 63 s on one H100.", "r²SCAN relaxation of carriers that the clean core traps, in the dipole's cell, with a search for lower electronic states, in our DFT code, 2 runs (576 atoms): 58 to 95 s each on one H100.", "HSE06 single point of carriers that the clean core traps, in the dipole's cell, with a search for lower electronic states, in our DFT code (576 atoms): 68 s on one H100.", "dielectric-dependent r²SCAN hybrid single point of the defect in the dipole's cell, with a search for lower electronic states, in our DFT code (577 atoms): 111 s on one H100.", "dielectric-dependent r²SCAN hybrid single point of the host alone in the dipole's cell, with a search for lower electronic states, in our DFT code (576 atoms): 90 s on one H100.", "r²SCAN relaxation of the host alone in the perfect supercell, with a search for lower electronic states, in our DFT code (576 atoms): 31 s on one H100.", "r²SCAN relaxation of the defect in the perfect supercell, with a search for lower electronic states, in our DFT code, 13 runs (577 atoms): 36 to 71 s each on one H100.", "r²SCAN relaxation of the defect in the perfect supercell, with a search for lower electronic states, in our DFT code (577 atoms): 2,319 s on 32 vCPUs (AMD EPYC 9755).", "HSE06 single point of the defect in the perfect supercell, with a search for lower electronic states, in our DFT code, 2 runs (577 atoms): 66 s each on one H100.", "HSE06 single point of the host alone in the perfect supercell, with a search for lower electronic states, in our DFT code (576 atoms): 67 s on one H100.", "dielectric-dependent r²SCAN hybrid single point of the defect in the perfect supercell, with a search for lower electronic states, in our DFT code (577 atoms): 94 s on one H100.", "dielectric-dependent r²SCAN hybrid single point of the host alone in the perfect supercell, with a search for lower electronic states, in our DFT code (576 atoms): 93 s on one H100."]}